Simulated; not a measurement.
{"formula": "Tm2ZnS4", "space_group": "Pnma", "property": "an insulator's optical gap, which is its quasiparticle gap less the exciton's binding", "method": {"name": "G₀W₀ with the Wannier–Mott model, starting from the crystal as relaxed in r²SCAN", "program": "dft", "as_run": ["Optical gap by G₀W₀, with the Wannier–Mott model in place of the Bethe–Salpeter equation, in the DFT code, from r²SCAN's states on its structure from r²SCAN. Spin–orbit coupling, phonons and the ions' screening are left out."], "by_quantity": ["optical gap: G₀W₀ and the Wannier–Mott model, for the lowest exciton, which may be dark or indirect; with the binding by the Wannier–Mott model"], "in_general": "The lowest singlet exciton's binding energy is taken off G₀W₀'s gap from r²SCAN, which copper can make 1 eV too low. Spin–orbit coupling, phonons and the ions' screening are left out. The result missed 45 measured optical gaps above 3 eV by 0.4 eV on average, against HSE06's 0.8. It was 0.3 eV too high in d⁰ and f⁰ oxides under 5 eV, probably partly because our basis is incomplete, and averaged 0.3 too low above 5 eV. The DFT code calculates the quasiparticle levels and solves the equation. Our own scripts extrapolate both in k-points and basis, subtract the binding from the gap, and use the Wannier–Mott formula for an exciton that is too wide.", "caveats": ["No parameter was fitted to measurement, but r²SCAN is G₀W₀'s usual start here because it came nearest to measured gaps in tests, which may have included this crystal.", "Our PAW files hold the 4f electrons of Tm in the core, as those of a trivalent ion, so its 4f moments and levels are left out unless a method treats that shell by name."]}, "notes": ["Optical gap by G₀W₀, with the Wannier–Mott model in place of the Bethe–Salpeter equation, in the DFT code, from r²SCAN's states on its structure from r²SCAN. Spin–orbit coupling, phonons and the ions' screening are left out.", "The 4f electrons of Tm are held in the core, so this is the gap between the other bands, and any 4f level inside it is missed. There is no harder PAW file with that core, so every run has the usual one for Tm."], "caution": "Some of these results are doubtful; see the notes after them.", "structure": {"cell": {"a": 13.311, "b": 7.748, "c": 6.253}, "sites": [["Tm", "4a", 0, 0, 0], ["Tm", "4c", 0.2345, 0.25, 0.4962], ["Zn", "4c", 0.4084, 0.25, 0.912], ["S", "4c", 0.0707, 0.25, 0.7442], ["S", "4c", 0.4099, 0.25, 0.2761], ["S", "8d", 0.1681, 0.5121, 0.2436]], "relaxed_in": "r²SCAN", "starting_structure": "a measured one from the Crystallography Open Database"}, "values": {"optical_gap_by_G₀W₀_and_the_Wannier–Mott_model_in_eV": "3.94 (with the binding by the Wannier–Mott model)", "energy_of_the_lowest_direct_exciton_by_G₀W₀_and_the_Wannier–Mott_model_in_eV": 3.94, "excess_of_the_least_direct_gap_over_the_band_gap_by_G₀W₀_before_the_exciton_in_eV": 0, "binding_energy_of_the_exciton_that_the_optical_gap_counts_in_eV": "0.12 (by the Wannier–Mott model)", "band_gap_by_G₀W₀_before_the_exciton_in_eV": 4.06, "is_found_to_have_a_dark_or_weak_lowest_exciton_with_no_bright_line_within_0.4_eV_(counted_as_no_if_its_brightness_isn't_calculated)": false}, "notes_on_the_results": {"notes": ["Band gap by G₀W₀: 4.06 eV, direct, at Γ.", "The exciton is too wide for the equation's k-meshes, so its binding there isn't settled. The Wannier–Mott model stands in, with r²SCAN's masses and an electronic permittivity of 5.49 by perturbation theory. It gives a binding energy of 0.12 eV. The exciton's brightness isn't calculated.", "Optical gap: 3.94 eV, with a numerical error of about 0.09 eV."], "on_the_method": {"caveats": ["The exciton is too wide for the equation's k-meshes, so its binding there isn't settled. The Wannier–Mott model stands in, with r²SCAN's masses and an electronic permittivity of 5.49 by perturbation theory. It gives a binding energy of 0.12 eV."], "uncertainty_of_the_calculation": {"optical gap": "0.09 eV"}}}, "run_times": {"this_calculation": ["G₀W₀@r²SCAN quasiparticle energies with their ground state, 3 runs (28 atoms): from 71 s (4 k-points, 1,580 bands, 100 eV screening cutoff) to 4.1 min (8 k-points, 1,580 bands, 100 eV screening cutoff) on 16 vCPUs, summing to 6.7 min.", "G₀W₀@r²SCAN quasiparticle energies with their ground state, 2 runs (28 atoms, 2 k-points): 76 s (1,580 bands, 100 eV screening cutoff) and 2.0 min (1,708 bands, 105 eV screening cutoff) on 4 vCPUs (Intel Xeon).", "G₀W₀@r²SCAN quasiparticle energies with their ground state (28 atoms, 2 k-points, 6,271 bands, 260 eV screening cutoff): 6.4 min on 60 vCPUs (AMD EPYC).", "r²SCAN single point with band energies (28 atoms, 18 k-points, bands at 2 k-points): 20 s on 4 vCPUs (Intel Xeon).", "r²SCAN single point with band energies, 2 runs (28 atoms, 72 k-points): 11 s (bands at 10 k-points) and 34 s (bands at 53 k-points) on 16 vCPUs.", "r²SCAN DFPT permittivity and Born charges with their ground state (28 atoms, 40 k-points, 192-point k-mesh for the field's response in a reduced basis): 6.8 min on 16 vCPUs (AMD EPYC).", "BSE@r²SCAN singlet and triplet excitons with their ground state and RPA screening, 4 runs (28 atoms, 15 valence and 8 conduction bands, 518 empty bands in the screening, 50 eV screening cutoff): from 70 s (8 k-points) to 13 min (40 k-points) on 16 vCPUs (Intel Xeon), summing to 25 min.", "Together these used 17 vCPU-hours."]}}